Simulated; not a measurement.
{"material": "amorphous Hf₈₃Ti₉Ta₈ oxide", "nominal_atomic_percent": {"Hf": 27.3, "O": 67.11, "Ta": 2.63, "Ti": 2.96}, "how_its_cells_were_made": "The learned potential PET-MAD-S 1.6 cooled 6 melts of about 99 atoms (starting temperature 4000 to 4400 K) at 88 to 290 K/ps, with its pressure corrected to DFT's, to 45% of their starting temperature, and then to 300 K in a few ps. VASP, in r²SCAN+rVV10 without spin, then relaxed each glass's atoms and volume at 0 K. Springs kept the hot anions from pairing. So fast a quench leaves more disorder than a real glass has, and the composition may really crystallise or unmix.", "cell": "Number 6 of 6. One cell's values scatter about the glass's.", "atoms_in_the_cell": {"Hf": 27, "O": 68, "Ta": 4, "Ti": 2}, "structure": {"method": "A learned potential's quench, last relaxed in r²SCAN+rVV10 by our DFT code.", "cubic_cell_side_angstrom": 10.818, "positions_angstrom": {"Hf": [[10.72, 4.9, 5.76], [4.88, 7.12, 5.32], [5.02, 1.99, 3.34], [1.17, 8.27, 4.88], [4.76, 5.67, 1.92], [2.23, 6.16, 0.01], [8.47, 6.94, 5.6], [2.14, 1.21, 1.77], [5.04, 0.8, 0.45], [0.04, 7.78, 1.79], [9.74, 9.84, 7.36], [6.93, 4.53, 4.06], [8.33, 1.67, 5.47], [9.23, 6.8, 8.75], [2.83, 0.62, 8.31], [6.29, 7.11, 10.15], [2.52, 0.63, 4.99], [9.9, 4.89, 2.59], [2.91, 4.64, 7.56], [3.16, 8.93, 2.25], [6.39, 4.0, 9.27], [8.17, 9.72, 0.23], [8.2, 2.36, 1.35], [2.73, 4.41, 4.33], [7.21, 1.06, 8.63], [0.82, 9.61, 10.05], [3.3, 3.14, 10.4]], "O": [[3.31, 10.51, 6.62], [0.73, 0.41, 8.68], [4.98, 8.57, 3.42], [3.83, 6.09, 3.88], [0.66, 0.86, 3.18], [10.58, 9.12, 3.36], [4.08, 10.8, 2.1], [2.77, 2.6, 8.43], [6.59, 5.95, 5.52], [8.06, 9.69, 2.43], [9.23, 0.64, 1.21], [1.33, 7.87, 0.12], [5.03, 4.03, 3.23], [9.95, 3.46, 1.18], [2.87, 7.98, 5.98], [1.47, 1.46, 6.46], [10.1, 9.17, 0.54], [9.29, 1.11, 7.33], [8.11, 7.96, 10.0], [1.86, 5.55, 5.76], [0.5, 9.6, 6.16], [6.45, 8.46, 0.92], [3.2, 0.81, 10.35], [7.71, 2.65, 10.24], [1.75, 7.6, 2.93], [9.24, 6.76, 2.3], [3.56, 3.66, 5.91], [6.65, 2.63, 4.66], [5.26, 8.75, 6.51], [0.84, 4.01, 7.36], [10.13, 5.5, 9.89], [5.26, 2.44, 10.11], [8.84, 1.81, 3.46], [7.41, 8.33, 4.62], [3.29, 4.71, 1.02], [4.95, 7.98, 9.04], [7.89, 4.13, 2.35], [3.94, 2.31, 1.47], [10.58, 8.48, 8.71], [2.57, 9.34, 8.9], [0.65, 4.33, 3.86], [2.45, 6.64, 8.69], [7.05, 0.37, 6.57], [1.78, 10.09, 1.15], [2.43, 9.76, 3.99], [9.35, 5.72, 7.06], [4.67, 0.69, 4.86], [5.11, 0.45, 8.18], [10.35, 2.73, 9.29], [9.17, 10.72, 4.99], [6.96, 2.88, 7.75], [8.89, 5.03, 4.52], [5.96, 5.4, 0.33], [3.82, 7.29, 1.06], [6.48, 6.37, 2.92], [8.57, 8.24, 7.11], [6.62, 0.03, 10.38], [4.29, 6.22, 6.97], [4.38, 4.54, 9.05], [7.29, 5.83, 8.9], [8.71, 10.47, 9.16], [10.45, 6.95, 5.06], [0.66, 5.67, 1.32], [2.86, 2.21, 3.68], [9.88, 2.97, 5.98], [1.46, 2.54, 0.52], [6.38, 1.52, 1.93], [1.79, 4.5, 9.76]], "Ta": [[6.77, 8.28, 2.87], [0.09, 2.21, 7.55], [3.48, 7.97, 7.86], [9.72, 0.04, 3.13]], "Ti": [[5.28, 10.58, 6.46], [0.11, 3.93, 10.48]]}}, "density": {"method": "The volume that VASP's r²SCAN+rVV10 gave after the learned potential's quench.", "known_error": "It was 4% from the measured density (root mean square) in 45 oxide glasses and dense films.", "g_per_cm3": 8.82}, "thermal_conductivity": {"method": "Calculated by the harmonic theory of Allen and Feldman, in r²SCAN+rVV10 without spin, by our plane-wave PAW DFT code. That relaxed the cell's atoms again at its volume, to 0.003 eV/Å, and found its force constants by perturbation theory, at 500 eV and Γ. They were interpolated to 4×4×4 wavevectors, with the long-ranged forces of the Born charges. A mode's diffusivity sums its couplings to the others by the heat flux, and we gave that sum's delta function a Gaussian's standard deviation of 1.1 meV, which is four spacings of the lower half of the modes. The modes have Bose–Einstein statistics, and the structure is frozen at every temperature. Anharmonicity, the long free paths of sound waves, any electrons' heat and a film's interfaces are left out.", "known_error": "It usually reads low, and it failed its check on films. For about 55 bulk oxide glasses at room temperature, it gave a median 0.8 of the measured value, and 0.65 to 1.1 for eight in ten. About a quarter of those were measured as diffusivities, which we multiplied by our own heat capacities. For 19 oxide and nitride films the median was 0.8 too, but that range was 0.5 to 1.6, and it predicted the changes between one laboratory's films no better than assuming none. In–Zn and In–Ga–Zn oxides read 0.45 to 0.75, and no oxide of Hf or Zr could be checked. Other temperatures are nearly unchecked, and the cold values can be much lower still, as Si₃N₄'s was at 100 K.", "at_300_k_w_per_m_k": 0.8, "along_x_y_and_z_at_300_k_w_per_m_k": [0.796, 0.799, 0.806], "by_temperature_w_per_m_k": {"100 K": 0.393, "150 K": 0.537, "200 K": 0.651, "250 K": 0.737, "300 K": 0.8, "400 K": 0.882, "500 K": 0.928, "600 K": 0.956}}, "dielectric_response": {"method": "Perturbation theory in r²SCAN+rVV10 by our DFT code, on a shifted 2×2×2 mesh, with the ions' part from the harmonic modes at Γ. One soft mode can dominate that part in a cell.", "known_error": "These weren't themselves checked against measurements. In 356 oxide cells both constants were a median 2% above those of a method in VASP, whose static constant erred by about 25% against measured oxides. That one was 1.6 to 1.8 times too high for five of nine films with much La or Zr, and only 0.4 to 0.6 of the four highest measured constants, those of Nb₂O₅, SrTa₂O₆, LaLuO₃ and a bismuth borate.", "electronic_dielectric_constant": 4.41, "static_dielectric_constant": 21.0, "mean_born_charges_e": {"Hf": 5.04, "O": -2.5, "Ta": 6.05, "Ti": 4.99}}, "notes_on_the_results": {"remarks": ["1 of the 6 melts showed Bragg peaks at first, and ended amorphous only when cooled again, faster."]}, "run_times": ["r²SCAN+rVV10 relaxation, perturbation theory with a field and Allen–Feldman sums in our DFT code (101 atoms): 873 s on 16 vCPUs (AMD EPYC)."]}